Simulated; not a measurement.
{"fragment": "Ru(dmbd)(CO)3", "formula": "RuC9H10O3", "covered_by": "Al*, 24 in the cell, or 14.9 a nm²", "abbreviations": {"dmbd": "2,3-dimethylbutadiene, C6H10"}, "face": "RuAl(100)", "about": "Part of a network of reactions for the thermal atomic layer deposition of RuAl on itself. The slab was cut from the crystal at rev-vdW-DF2's lattice (a = 2.993 Å), and is 8.8 Å thick, with its lowest 57% of atoms held and Al outermost. In rev-vdW-DF2 it had the lowest surface energy of 8 endings of 5 low-index faces that aren't polar, each in its smallest cell, at chemical potentials midway between those of the film's equilibria with its two neighbouring solids. In rev-vdW-DF2's tests of this slab with Cl, CO and an adatom, a finer k-mesh than the energies' moved an energy of adsorption by up to 0.02 eV (0.9%), a wider cell (where the site was the same) by 0.02 eV (0.9%), and more held layers by 0.02 eV (1.2%), where the percentages are of those energies' mean size.", "method": "Plane-wave PAW DFT in our DFT code. rev-vdW-DF2 made the structures and vibrations, from starts that learned potentials proposed, and r²SCAN+rVV10, optB88-vdW and RPBE are single points on those structures. optB88-vdW is close kin to rev-vdW-DF2, so their agreement shows little. RPBE has no dispersion, so it binds large fragments too weakly, to the slab and to each other. A star marks what is adsorbed. Energies are electronic, with no zero-point energy unless they say so. PET-MAD ran with D3 dispersion. The slab is Al72Ru54, with its lowest 72 atoms held, in a cell of 1.61 nm² by 30 Å, with a dipole correction. Its k-mesh is 2×2 shifted for structures and 3×3 for energies, which are extrapolated from a Gaussian smearing of 0.2 eV. Each energy had a search for lower electronic states. rev-vdW-DF2's also tested for a magnet, and the other methods have spin only where it found one. In a bond or a structure the slab's atoms are marked (s) and the layer's (l), and z is from the slab's highest atom under the layer alone. Atoms count as bonded within 1.22 times the sum of their covalent radii plus 0.1 Å, and hollows of different stacking aren't told apart. Wavenumbers are with the slab held still, so by the reduced mass the stretch of a bond to one of its atoms is too low, by up to about half where that atom is much the lighter. The layer is held still too, so the stretch of a heavy atom's bond to one of its light atoms can be several times too low. The layer serves as the surface. Its atoms stay near their places in the lowest arrangement found in which all touch the slab, and none of the slab's moves by over about 1.8 Å. Each energy is taken against that layer alone. Whatever the equation names is added to the whole layer. Whether such a layer would form, or last at a process's temperature, isn't tested here.", "the_layer_alone_in_rev-vdW-DF2": {"copies_by_their_bonds": {"Al to 4 Al and 1 Ru": 12, "Al to 4 Al": 6, "no bond to the slab": 6}, "contacts_of_bonding_length_between_copies": {"Al–Al": 60}}, "known_errors": ["Against 9 binding energies of H, O and small molecules on Ru, Rh and Ir, derived from measurements, the mean absolute error was 0.33 eV (29% of the mean size) in rev-vdW-DF2, 0.49 (43%) in r²SCAN+rVV10, 0.33 (29%) in optB88-vdW and 0.29 (25%) in RPBE. In rev-vdW-DF2, all of them were too strong. RPBE's error is mostly that of NH₃ and two alkanes, which it binds too weakly or not at all. In rev-vdW-DF2, 7 differences between them of over 0.2 eV (0.61 on average) were 25% off, and 100% had the right sign. So rev-vdW-DF2 missed our pass mark (0.2 eV and 25%, with differences under 50% off and 85% right in sign). Trends between faces are barely tested. No measured case had a halogen, a precursor or a large ligand, or was on Mo or a compound.", "In all 26 whole reactions that were checked against tabulated enthalpies (of metal halides, carbonyls and RuO₄), all four methods put the way from the gaseous precursor to the film too far uphill, by a mean 1.6 to 1.9 eV a molecule (47% to 57% of the mean size). Their spread doesn't show this error, and how it's shared among the steps is unknown.", "That check is of clean faces. Among spectators only two values were checked, water's binding among O on Ru and CO's barrier to burning among O on Rh (with 0.44 of a layer, against the measured 0.5), and the mean absolute error was 0.18 eV (20% of the mean size) in rev-vdW-DF2, 0.33 (37%) in r²SCAN+rVV10, 0.18 (21%) in optB88-vdW and 0.27 (30%) in RPBE. These are too few for a pass.", "A lower arrangement may exist. A fragment that is no step's reactant has seldom had such a start.", "Of 161 random states and tops on covered faces, a search twice as long from another seed found one lower by over 0.1 eV for 29 (18%), by 1.12 eV at most, and only a higher one for 25. It found one for 1 of the 2 that had none.", "In 14 random cases with no spin in the narrower cells, VASP's r²SCAN+rVV10 gave the saddles' heights over their two ends within 0.008 eV of this program's on average (1.0% of their mean size), and 0.04 eV at worst."], "search": "The learned potential PET-MAD relaxed 112 starts, and then 96 changes to the lowest. The starts brought the free molecule down onto the layer, and as that could bond its centre to the surface, 72 more were docked. Another learned potential relaxed the lowest again, with more starts. DFT relaxed 5 of the proposed structures. The given state is from one that was taken from the path of a step.", "reaction": "Ru(dmbd)(CO)3(g) → Ru(dmbd)(CO)3*", "its_energy_eV": {"covered": {"rev-vdW-DF2": -2.11, "r²SCAN+rVV10": -2.51, "optB88-vdW": -2.42, "RPBE": 0.78, "range": "3.29 eV, 168% of their mean size (0.40 eV without RPBE)", "signs": "differ, but only by RPBE's"}, "clean": {"rev-vdW-DF2": -1.4, "r²SCAN+rVV10": -1.39, "optB88-vdW": -1.59, "RPBE": 0.14}}, "rise_from_the_clean_face_eV": {"rev-vdW-DF2": -0.71, "r²SCAN+rVV10": -1.12, "optB88-vdW": -0.83, "RPBE": 0.64, "range": "1.76 eV, 213% of their mean size (0.41 eV without RPBE)", "signs": "differ, but only by RPBE's"}, "in_rev-vdW-DF2": {"bonded": "Ru to 3 Al; C to 1 Al (×2); C to 4 Al; O to 2 Al (×2); C to 3 Al", "bonded_on_the_clean_face": "Ru to 1 Al; C to 1 Al; O to 1 Al (×2)", "bonds_to_the_slab_Å": {"Ru1–Al(l)": [2.47, 2.58, 2.59], "C11–Al(l)": [2.01], "C18–Al(l)": [2.44], "C20–Al(l)": [2.01, 2.05, 2.55], "C20–Al(s)": [2.21], "O21–Al(l)": [1.84, 1.89], "C22–Al(l)": [2.01, 2.1], "C22–Al(s)": [2.34], "O23–Al(l)": [1.84, 1.88]}, "own_bonds_Å": {"Ru1–C2": 2.25, "Ru1–C5": 2.32, "C2–C5": 1.43, "C5–C6": 1.51, "C5–C10": 1.43, "C10–C11": 1.48, "C10–C14": 1.51, "Ru1–C18": 1.86, "C18–O19": 1.17, "Ru1–C20": 2.5, "C20–O21": 1.51, "Ru1–C22": 2.3, "C22–O23": 1.49}, "bader_charge_e": -7.21, "bader_charges_e": {"Ru1": -0.47, "C2": -0.19, "C5": -0.05, "C6": 0.04, "C10": -0.07, "C11": -0.57, "C14": 0.03, "C18": 0.66, "O19": -1.13, "C20": -1.48, "O21": -1.42, "C22": -1.28, "O23": -1.43}, "work_function_eV": {"the_layer_alone": 4.27, "with_it": 4.04}, "structure_Å": "Ru1 0.00 0.00 3.88; C2 1.54 0.92 5.24; H3 1.34 1.83 5.80; H4 2.41 0.98 4.59; C5 1.17 -0.31 5.86; C6 0.48 -0.24 7.20; H7 -0.05 0.71 7.33; H8 1.27 -0.30 7.97; H9 -0.23 -1.06 7.38; C10 1.54 -1.57 5.30; C11 2.78 -1.81 4.55; H12 3.25 -2.76 4.85; H13 3.52 -0.99 4.63; C14 0.86 -2.83 5.79; H15 1.38 -3.21 6.69; H16 0.94 -3.62 5.03; H17 -0.20 -2.69 6.04; C18 -1.42 -0.22 5.06; O19 -2.23 -0.41 5.89; C20 1.80 0.04 2.14; O21 2.85 1.07 2.49; C22 -0.46 -1.54 2.24; O23 0.52 -2.63 2.53; Al(l) -0.16 2.50 3.27; Al(l) -0.10 0.37 1.44; Al(l) -2.35 0.54 2.93; Al(l) 2.23 -1.87 2.62; Al(s) 1.94 0.18 -0.05; Al(l) 2.02 2.52 1.61; Al(l) 4.30 0.37 1.61; Al(s) -0.20 -1.74 -0.08; Al(l) -2.37 -1.93 1.75; Al(l) -0.16 -4.11 1.66"}, "notes": ["Ru(dmbd)(CO)3* is bound differently on the clean face (Ru to 1 Al; C to 1 Al; O to 1 Al (×2)), so the two faces' values are of unlike states."], "doubts": ["Some of these results are doubtful; see the notes after them."], "notes_on_the_results": {"doubts": ["Ru(dmbd)(CO)3* moves an atom of the slab or the layer by 0.91 Å, so it doesn't simply lie on the face as that was cut.", "In rev-vdW-DF2 2 of 5 starts of Ru(dmbd)(CO)3* didn't stay as they were. The lowest of those moved an atom of the surface by 2.6 Å, 0.40 eV below the given state, which may be short-lived.", "The layer itself may not last. In rev-vdW-DF2 a structure of it in which a copy rose out of contact with the slab lay 0.27 eV lower, and was set aside."]}, "run_times": ["a search for a fragment's layers with the learned potential PET-MAD (162 atoms): 1,801 s on 16 vCPUs (AMD EPYC).", "anneals by molecular dynamics, and relaxations with a learned potential, and not DFT (150 atoms): 136 s on one shared H100.", "relaxations with a learned potential, and not DFT, 2 runs (150 to 173 atoms): 1 to 45 s each on one shared H100.", "rev-vdW-DF2 relaxation of a slab in our DFT code, 10 runs (150 to 173 atoms): 68 to 2,231 s each on 16 vCPUs (AMD EPYC, Intel Xeon).", "rev-vdW-DF2 single point on a slab in our DFT code, with a search for lower electronic states, 4 runs (150 to 173 atoms): 82 to 552 s each on 16 vCPUs (AMD EPYC, Intel Xeon).", "a search for a fragment's poses with the learned potential PET-MAD (173 atoms): 3,281 s on 16 vCPUs (Intel Xeon).", "r²SCAN+rVV10 single point on a slab in our DFT code, with a search for lower electronic states, 2 runs (150 to 173 atoms): 280 to 655 s each on 16 vCPUs (AMD EPYC, Intel Xeon).", "optB88-vdW single point on a slab in our DFT code, with a search for lower electronic states, 2 runs (150 to 173 atoms): 132 to 228 s each on 16 vCPUs (AMD EPYC, Intel Xeon).", "RPBE single point on a slab in our DFT code, with a search for lower electronic states, 2 runs (150 to 173 atoms): 86 to 90 s each on 16 vCPUs (AMD EPYC, Intel Xeon).", "rev-vdW-DF2 force constants of an adsorbate by finite differences in our DFT code, 4 runs (173 atoms): 981 to 2,719 s each on 16 vCPUs (AMD EPYC, Intel Xeon)."]}